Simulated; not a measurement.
{"formula": "La3YFe4O12", "space_group": "Pm", "property": "magnetocrystalline anisotropy and orbital moments", "method": {"name": "r²SCAN with spin–orbit coupling, in the projected form, by second variation, without the spins' canting", "program": "dft", "known_error": "On insulators with first-row d³ or high-spin d⁵ ions in our tests, it missed the measured anisotropy by up to 0.35 meV per magnetic atom. On eight of those in the DFT code, second variation missed by up to 0.13 meV, which was half of that crystal's measured value, and gave the wrong sign for one with a tiny anisotropy. r²SCAN has no unique form for spins that can tilt. On 60 random magnets with small cells, in the DFT code but with older PAW data and coarser k-meshes, the spin–orbit part in its multicollinear form, which we trust less, differed from the projected form's by a median of 21%, and had the other sign for 6."}, "notes": ["The anisotropy is for 0 K, and includes the dipolar energy. We haven't tested the orbital moments against measurements.", "The remaining notes are on the crystal's structure and ground state.", "In our tests on oxides, the gap in r²SCAN with a U missed measured ones by 0.5 eV on average, and was about as often too wide as too narrow.", "r²SCAN+U can choose the wrong magnetic order, or give one to a crystal that really has none."], "structure": {"cell": {"a": 5.491, "b": 7.82, "c": 5.6, "beta": 90.28}, "sites": [["La", "1a", 0, 0, 0], ["La", "1a", 0.482, 0, 0.4927], ["La", "1b", 0.5008, 0.5, 0.5758], ["Y", "1b", 0.9776, 0.5, 0.0934], ["Fe", "2c", 0.4905, 0.2543, 0.0345], ["Fe", "2c", 0.9941, 0.2531, 0.539], ["O", "1a", 0.5683, 0, 0.0482], ["O", "1a", 0.9138, 0, 0.5571], ["O", "1b", 0.0713, 0.5, 0.497], ["O", "1b", 0.3842, 0.5, 0.0163], ["O", "2c", 0.2043, 0.2092, 0.2464], ["O", "2c", 0.2879, 0.21, 0.741], ["O", "2c", 0.7092, 0.2965, 0.3187], ["O", "2c", 0.7917, 0.305, 0.8344]], "relaxed_in": "r²SCAN+U (U = 2.5 eV on Fe)", "starting_structure": "a guess, made by putting other elements into another crystal's structure, and relaxing or resizing it with learned potentials"}, "values": {"anisotropy_constant_MJ_per_m3": 0.048, "anisotropy_energy_meV_per_magnetic_atom": 0.018, "easy_axis": "[401]", "hard_axis": "[1 0 −4]", "direction_is_clear_of_the_known_error": false, "orbital_moments_μB": {"spins along [401]": {"Fe1": 0.018, "Fe2": 0.018}, "spins along b": {"Fe1": 0.017, "Fe2": 0.017}}}, "ground_state": {"method": "r²SCAN+U", "program": "dft", "energy_above_hull_meV_per_atom": 12, "magnetic_order": "antiferromagnetic"}, "notes_on_the_results": {"notes": ["In the calculated order, spins are opposed in all of the Fe1–Fe1 pairs at 3.84 Å and in all of the Fe2–Fe2 pairs at 3.86 Å. An element's sites are numbered as they come in the structure. The real crystal's pattern can be another.", "Spin–orbit coupling is added to the collinear state by second variation. In r²SCAN the spin moments within atomic spheres are Fe1 ±3.81, Fe2 ±3.79 μB. This calculation leaves out the U, so its moments and gap differ from the ground state's. Without spin–orbit coupling, and on a rough k-mesh, the gap is about 1.9 eV.", "The easiest direction comes out as [401]. Spins along b cost 0.0182 meV per magnetic atom more, and along [1 0 −4], the hardest, 0.0357. The barrier between the first two is K = 0.048 MJ/m³, to within about 0.007 from the k-points and their smearing. K is less than semilocal functionals usually miss by in an insulator, so which direction is easier isn't settled.", "In meV per magnetic atom, the energy along b less that along [401] is made of +0.0171 from spin–orbit coupling in second variation and +0.0011 from the dipolar fields between the atoms (without a sample's shape). Half the change in each element's spin–orbit energy is La +0.0109, Y +0.0002, Fe +0.0076, O −0.0018. That splits what two elements cause together equally between them, and would add up to the first part if second order were exact.", "Orbital moments are means over a site's atoms, projected on orthogonalised (Löwdin) atomic orbitals, in second variation, and positive where parallel to the atom's spin.", "The dipolar part is summed over the spin density of the run without spin–orbit coupling. It leaves out each atom's field on itself, taking an atom to be all the points that lie nearest to it. With touching spheres as the atoms, it would be +0.0007 meV per magnetic atom, in place of +0.0011.", "In its projected form, r²SCAN sees the spin density only along the direction that is being tested, so a tilt of the spins away from that direction has no exchange field. Symmetry lets the spins cant when they lie along some of these directions. The projected form leaves out the energy of that canting, which can exceed the whole anisotropy, and reverse its sign. Second variation in the multicollinear form, which includes canting but can also give an ion a false anisotropy, above all one of spin ½, would make the whole energy along b less that along [401] +0.0335 meV per magnetic atom, in place of +0.0182.", "The finest k-mesh has 360 points, with a smearing of 0.05 eV. The directions are compared by their free energies at that smearing. The PAW data and the cutoff, of 594 eV, are the defaults of the DFT code."]}, "run_times": {"this_property": ["r²SCAN single point (20 atoms, 45 k-points, spin-polarised): 61 s on 8 vCPUs (Intel Xeon).", "NumPy and SciPy, dipolar sum over the spin density: 19 s on 8 vCPUs (Intel Xeon).", "r²SCAN single point with force-theorem magnetic anisotropy, continued from the converged state, 2 runs (20 atoms, 45 k-points, 360-point k-mesh for the non-self-consistent bands, spin-polarised): 13 to 15 min each on 8 vCPUs (Intel Xeon).", "Together these used 3.9 vCPU-hours."]}}